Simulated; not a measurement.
{"formula": "CeNiSn", "space_group": "P6_3/mmc", "property": "plasma frequency and Fermi velocity", "method": {"name": "r²SCAN", "program": "The DFT code and BoltzTraP2 26.3.1", "known_error": "In our tests on 28 metals, its plasma frequencies missed the measured ones by 13% in the median and were mostly too high, most of all in the magnets Fe and FeSn, at 1.7 and 2.6 times the measured."}, "notes": ["BoltzTraP2 interpolated the bands from 2295 irreducible k-points. The sums over the Fermi surface are at 300 K, without spin–orbit coupling. The plasma frequency is Drude's, unscreened. All electrons are taken to have one mean free path λ, which isn't calculated. Correlations that make electrons heavier are left out.", "These are the figures of the magnetic order that is given, and can change much with that order.", "Where Ce's 4f states lie at the Fermi level, their correlation can make the real velocity and plasma frequency far lower.", "The remaining notes are on the crystal's structure and ground state.", "A real form can lie above another if it is made at high pressure or temperature. DFT can also misrank two forms, as r²SCAN puts rutile above anatase, and hcp Co above bcc.", "r²SCAN leaves the 4f electron of trivalent Ce at the Fermi level, which can make an insulator a metal. A partly filled 4f shell has several states in r²SCAN, and a calculation can end in one that is up to 0.1 eV per atom above the lowest.", "r²SCAN can give a metal moments that are too large, or that the real one lacks, and can choose the wrong order."], "structure": {"cell": {"a": 4.525, "c": 7.622}, "sites": [["Ce", "2a", 0, 0, 0], ["Ni", "2c", "1/3", "2/3", 0.25], ["Sn", "2d", "1/3", "2/3", 0.75]], "relaxed_in": "r²SCAN", "starting_structure": "a calculated one from the Materials Project"}, "values": {"plasma_frequency_eV": 2.75, "rms_fermi_velocity_1e5_m_per_s": 2.58, "resistivity_times_mean_free_path_1e-16_ohm_m2": 18.3, "lowest_plasma_frequency_eV": 2.14, "highest_plasma_frequency_eV": 3.66, "resistivity_times_mean_free_path_along_best_axis_1e-16_ohm_m2": 9.73, "resistivity_times_mean_free_path_along_worst_axis_1e-16_ohm_m2": 32.8}, "ground_state": {"method": "r²SCAN", "program": "dft", "energy_above_hull_meV_per_atom": 80, "magnetic_order": "antiferromagnetic"}, "notes_on_the_results": {"notes": ["The plasma frequency is 2.14 eV in the ab plane and 3.66 along c, with a root mean square of 2.75. On their own k-mesh, these sums have 0.98 states per eV and atom at the Fermi level.", "The resistivity times λ is 32.8 × 10⁻¹⁶ Ω m² in the ab plane and 9.73 along c, with a harmonic mean of 18.3.", "The remaining notes are on the crystal's structure and ground state.", "The crystal lies 80 meV per atom above another structure of this formula, one built by analogy with a form of ThNiSn, in space group F-43m."]}, "run_times": {"this_property": ["r²SCAN single point with band energies, 13 runs (12 atoms, 504 k-points, spin-polarised): from 43 s (bands at 60 k-points) to 90 s (bands at 574 k-points) on 16 vCPUs (AMD EPYC), summing to 16 min.", "BoltzTraP2, band interpolation and Boltzmann transport, 5 runs (12 atoms): from 5 s (18 bands, 60 irreducible k-points) to 48 s (22 bands, 2,295 irreducible k-points) on 4 vCPUs (AMD EPYC), summing to 74 s.", "Together these used 4.2 vCPU-hours."]}}